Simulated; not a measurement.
{"material": "amorphous SiO₂/largely crystalline HfO₂ with an oxide layer of 75% Tc and 25% B", "family": "dipole layers between amorphous silica and largely crystalline hafnia", "design": {"dopant": "B", "codopant": "Tc", "share": 75}, "added_cations_1e14_per_cm2": {"B": 1.81, "Tc": 5.44}, "method": "Learned potentials made this structure. NEP89 quenched the two films, and PET-MAD relaxed them, and then, with every mass set to 25 u, melted the middle of the stack at 5000 K, held it at 3200 K for 4.5 ps, cooled it to 1400 K in 9 ps and then to 100 K, and relaxed it. r²SCAN at 500 eV (PAW, Γ point, dipole correction) then relaxed it for up to 12 steps, towards 0.12 eV/Å. Atoms tagged 0 stayed where the potentials put them, and those tagged 2 moved as one body. The undoped stacks' and crystalline oxides' values were calculated beforehand in the DFT code, with the same PAW files. A threshold shift is the vacuum step of a blank, which is the same stack with a layer of HfO₂, less this stack's. In trials with Tc alone, no chain of bonds joined the silica to the hafnia in 8 of 11 cells. The shift of such a cell is that of two separate faces with the oxide between them, and not of a bonded gate stack.", "check_against_measurements": "This method missed its check: for six elements, differences between mean shifts were 0.32 V off, where 0.25 was allowed and predicting no change gives 0.44. That supports a large change's direction, and not its size. The other quantities are unchecked. No measured shift was compared for B. No measured shift was compared for Tc.", "limits": "There is no silicon channel, gate metal or fixed charge, and the layer was put at the interface by hand. The potentials have no explicit long-range electrostatics. PET-MAD's energies favour large dipoles more than r²SCAN's do, so it probably exaggerates differences between layers. The slab's free faces can set its gap. The melt's height is fixed by an assumed volume for each oxide, which the added thickness mostly repeats.", "note": "This is one small glass. Its step scatters from glass to glass by 0.6 to 1.2 V, depending on the layer, so only the mean of many is a prediction. A state's shares are as the DFT code divides it among the atoms, and another division would give other shares.", "zero_of_the_shifts": "The blank only adds HfO₂ to HfO₂, which should shift nothing, yet its vacuum step lies 0.26 ± 0.05 V from that of the stack with no layer, for an unknown cause. So the zero of these shifts is unsure by about that much, and those from the blank were mostly more negative than the measured ones.", "r2SCAN": {"vacuum_step_hafnia_less_silica_eV": -2.089, "slab_gap_eV": 1.629, "highest_filled_state_shares": {"O": 0.96, "Si": 0.04, "Hf": 0.0, "Tc": 0.0, "B": 0.0}, "lowest_empty_state_shares": {"O": 0.48, "Si": 0.0, "Hf": 0.01, "Tc": 0.5, "B": 0.01}, "threshold_shift_V": 0.298, "largest_force_left_eV_per_angstrom": 0.107, "dopants": {"B": {"effective_coordination_number": 3.47, "oxygen_bond_angstrom": 1.414, "share_of_its_oxygens_on_Si": 0.0, "share_of_its_oxygens_on_Hf": 0.67}, "Tc": {"effective_coordination_number": 3.96, "oxygen_bond_angstrom": 1.73, "share_of_its_oxygens_on_Si": 0.0, "share_of_its_oxygens_on_Hf": 0.42}}, "Si_O_Si_bridges": 48, "oxygens_on_one_Si": 0, "O_O_bonds": 0}, "structure_from_the_learned_potentials": {"cell_angstrom": [10.5, 10.5, 32.0], "elements": "O O Si O Si O Si O O O O Si O Si O O Si O O O O O O Si O O O O Si O O O Si Si Si O O Si O O Si O Si O O Si Si O O Si O Si Si O Si Si O O O O O O O O O O O Si O O Si Si Hf O O Hf O Hf Hf O O O O O O Hf O Hf O O O O O Hf Hf O Hf Hf O O Hf Hf O O Hf Hf Hf O O Hf O Hf O O O O O O Hf Hf O O O Hf O Hf O O O O O O O O O O O O Hf O O O Hf Hf O O O Tc O Tc O O O O O O O O B Tc Tc O O O O O O Tc O O O O O O Tc B", "tags": "11100011000100101010111111001111011110100100110001010000101110011011010122222211221222221121222212211121121121211122221212121121112111112112112111111111111111111111111111111111", "positions_angstrom": [[7.061, 2.671, 10.673], [3.488, 5.556, 10.214], [0.59, 6.221, 11.178], [10.055, 2.446, 9.269], [4.059, 4.326, 6.319], [10.076, 6.903, 8.111], [3.414, 6.157, 11.716], [7.99, 1.354, 12.707], [9.13, 8.247, 6.233], [6.52, 6.773, 8.074], [8.006, 0.011, 6.165], [4.377, 8.829, 10.899], [5.602, 4.932, 6.254], [1.937, 6.441, 6.012], [1.162, 7.293, 10.065], [5.473, 0.71, 6.902], [6.341, 5.405, 12.21], [7.048, 4.171, 8.306], [7.258, 6.725, 12.514], [9.766, 10.467, 8.018], [8.936, 0.369, 10.454], [5.597, 8.056, 10.213], [3.575, 9.526, 9.663], [3.022, 0.554, 9.628], [4.85, 3.45, 9.617], [9.833, 6.927, 11.91], [3.003, 5.303, 5.473], [2.064, 6.485, 7.637], [8.939, 0.171, 12.054], [6.889, 4.003, 12.896], [2.078, 3.396, 9.615], [4.734, 5.612, 12.533], [3.913, 1.186, 6.746], [8.376, 7.641, 11.72], [6.4, 3.84, 9.754], [4.801, 9.916, 12.036], [5.972, 2.346, 17.24], [9.46, 9.825, 6.528], [6.516, 5.212, 10.606], [7.665, 1.368, 8.359], [1.809, 9.397, 6.269], [8.082, 7.755, 10.107], [6.841, 5.403, 7.251], [6.835, 9.361, 8.278], [8.406, 9.155, 12.353], [0.572, 3.314, 10.229], [6.793, 7.977, 9.133], [0.389, 10.054, 5.744], [3.007, 0.001, 6.036], [4.226, 0.935, 12.132], [3.948, 2.685, 6.027], [3.454, 4.204, 9.347], [1.074, 7.456, 8.472], [0.328, 6.162, 5.706], [9.141, 1.09, 9.034], [9.542, 6.713, 6.584], [2.677, 0.965, 12.719], [3.537, 4.511, 7.8], [4.005, 1.383, 10.6], [5.384, 1.889, 12.727], [0.063, 4.839, 10.471], [3.166, 1.264, 8.191], [1.465, 8.93, 7.832], [0.72, 2.596, 11.68], [3.49, 7.761, 11.693], [2.218, 7.992, 5.507], [0.004, 0.27, 12.551], [6.855, 2.465, 12.29], [8.254, 5.712, 6.471], [1.559, 0.539, 10.354], [6.946, 0.243, 7.408], [1.258, 1.074, 11.894], [9.878, 8.808, 26.089], [2.875, 2.31, 24.52], [8.124, 4.714, 26.516], [8.127, 0.9, 25.001], [9.873, 2.313, 24.518], [4.626, 0.9, 25.004], [0.968, 5.042, 21.111], [8.351, 1.032, 22.902], [2.875, 7.558, 24.504], [1.126, 9.952, 26.521], [8.29, 8.909, 19.563], [8.13, 9.957, 26.522], [9.877, 5.031, 24.701], [6.377, 8.809, 26.093], [6.375, 10.285, 24.712], [1.128, 6.146, 24.984], [0.813, 6.551, 16.399], [8.11, 6.336, 22.878], [4.623, 9.956, 26.527], [1.136, 6.415, 22.798], [9.882, 7.559, 24.501], [2.877, 3.564, 26.102], [6.376, 3.567, 26.097], [8.124, 2.271, 26.473], [2.708, 2.549, 22.439], [9.875, 3.565, 26.1], [9.878, 10.285, 24.705], [6.071, 5.408, 16.745], [4.626, 10.359, 21.263], [3.305, 2.32, 19.227], [4.628, 2.269, 26.477], [6.183, 4.618, 21.264], [6.381, 7.715, 22.414], [1.126, 0.899, 25.0], [9.813, 2.447, 22.361], [1.015, 3.692, 22.707], [1.126, 7.51, 26.46], [9.93, 7.735, 22.401], [1.127, 4.708, 26.517], [8.068, 0.028, 21.163], [8.219, 8.917, 22.373], [4.914, 2.841, 20.379], [6.376, 5.032, 24.696], [8.129, 7.516, 26.455], [6.372, 2.311, 24.517], [2.878, 5.029, 24.703], [2.987, 7.635, 22.406], [8.127, 6.149, 24.982], [2.233, 3.415, 20.518], [4.628, 4.713, 26.518], [4.219, 3.922, 22.444], [2.876, 8.807, 26.092], [3.382, 6.164, 17.212], [8.203, 5.123, 21.12], [1.122, 2.266, 26.474], [3.945, 4.386, 18.924], [1.984, 8.335, 18.181], [2.912, 5.879, 21.185], [6.378, 7.562, 24.503], [2.974, 9.052, 20.917], [1.128, 1.115, 22.806], [6.198, 9.05, 20.53], [9.809, 3.827, 20.781], [6.408, 10.173, 16.887], [4.63, 7.515, 26.455], [4.732, 6.549, 22.853], [6.035, 2.786, 22.348], [2.876, 10.283, 24.708], [9.87, 6.348, 20.95], [4.766, 9.016, 22.709], [4.627, 6.148, 24.982], [1.247, 10.291, 21.177], [7.251, 7.005, 20.654], [1.088, 8.922, 22.624], [9.998, 9.028, 17.97], [7.231, 6.125, 17.704], [6.372, 1.043, 21.31], [0.743, 10.322, 17.52], [1.647, 0.481, 18.882], [4.478, 1.273, 22.872], [1.666, 10.061, 16.16], [7.593, 0.936, 19.028], [8.544, 6.522, 16.746], [7.989, 3.514, 22.44], [1.859, 5.863, 12.171], [10.219, 1.062, 17.073], [9.618, 8.845, 19.291], [4.404, 4.852, 20.558], [2.88, 2.609, 15.532], [4.999, 6.329, 20.009], [4.68, 0.566, 19.006], [1.267, 5.664, 19.05], [2.688, 2.582, 17.344], [2.912, 1.069, 20.926], [3.482, 4.079, 14.985], [1.858, 6.676, 17.709], [1.372, 2.335, 14.831], [6.596, 7.652, 18.44], [9.908, 0.896, 20.882], [10.472, 8.829, 20.338], [7.76, 5.023, 18.956], [3.96, 1.374, 15.132], [6.186, 0.877, 18.027], [7.047, 8.107, 19.782]]}, "structure_after_r2SCAN": {"cell_angstrom": [10.5, 10.5, 32.0], "elements": "O O Si O Si O Si O O O O Si O Si O O Si O O O O O O Si O O O O Si O O O Si Si Si O O Si O O Si O Si O O Si Si O O Si O Si Si O Si Si O O O O O O O O O O O Si O O Si Si Hf O O Hf O Hf Hf O O O O O O Hf O Hf O O O O O Hf Hf O Hf Hf O O Hf Hf O O Hf Hf Hf O O Hf O Hf O O O O O O Hf Hf O O O Hf O Hf O O O O O O O O O O O O Hf O O O Hf Hf O O O Tc O Tc O O O O O O O O B Tc Tc O O O O O O Tc O O O O O O Tc B", "tags": "11100011000100101010111111001111011110100100110001010000101110011011010122222211221222221121222212211121121121211122221212121121112111112112112111111111111111111111111111111111", "positions_angstrom": [[7.042, 2.666, 10.678], [3.487, 5.563, 10.205], [0.589, 6.223, 11.173], [10.055, 2.446, 9.269], [4.059, 4.326, 6.319], [10.076, 6.903, 8.111], [3.413, 6.156, 11.707], [7.989, 1.356, 12.71], [9.13, 8.247, 6.233], [6.52, 6.773, 8.074], [8.006, 0.011, 6.165], [4.376, 8.831, 10.896], [5.602, 4.932, 6.254], [1.937, 6.441, 6.012], [1.163, 7.295, 10.067], [5.473, 0.71, 6.902], [6.34, 5.405, 12.205], [7.048, 4.171, 8.306], [7.258, 6.724, 12.512], [9.766, 10.467, 8.018], [8.938, 0.375, 10.458], [5.601, 8.062, 10.219], [3.579, 9.532, 9.662], [3.024, 0.557, 9.629], [4.844, 3.447, 9.622], [9.832, 6.925, 11.913], [3.003, 5.303, 5.473], [2.064, 6.485, 7.637], [8.943, 0.174, 12.053], [6.884, 4.003, 12.901], [2.078, 3.396, 9.614], [4.73, 5.603, 12.528], [3.913, 1.186, 6.746], [8.378, 7.641, 11.716], [6.393, 3.839, 9.751], [4.78, 9.922, 12.039], [5.624, 2.597, 17.723], [9.46, 9.825, 6.528], [6.513, 5.209, 10.606], [7.665, 1.368, 8.359], [1.809, 9.397, 6.269], [8.083, 7.755, 10.107], [6.841, 5.403, 7.251], [6.835, 9.361, 8.278], [8.414, 9.155, 12.351], [0.572, 3.319, 10.224], [6.793, 7.977, 9.133], [0.389, 10.054, 5.744], [3.007, 0.001, 6.036], [4.216, 0.944, 12.138], [3.948, 2.685, 6.027], [3.452, 4.205, 9.345], [1.074, 7.456, 8.472], [0.328, 6.162, 5.706], [9.141, 1.09, 9.034], [9.542, 6.713, 6.584], [2.675, 1.009, 12.749], [3.537, 4.511, 7.8], [3.998, 1.389, 10.608], [5.377, 1.89, 12.746], [0.064, 4.844, 10.464], [3.166, 1.264, 8.191], [1.465, 8.93, 7.832], [0.723, 2.608, 11.682], [3.494, 7.759, 11.69], [2.218, 7.992, 5.507], [0.005, 0.283, 12.559], [6.849, 2.463, 12.293], [8.254, 5.712, 6.471], [1.567, 0.543, 10.37], [6.946, 0.243, 7.408], [1.259, 1.088, 11.901], [9.448, 9.058, 26.544], [2.445, 2.56, 24.975], [7.694, 4.964, 26.97], [7.697, 1.15, 25.455], [9.443, 2.562, 24.972], [4.196, 1.15, 25.458], [0.534, 5.272, 21.55], [7.906, 1.287, 23.356], [2.445, 7.808, 24.959], [0.696, 10.202, 26.976], [7.851, 9.113, 20.048], [7.7, 10.206, 26.976], [9.447, 5.281, 25.156], [5.947, 9.059, 26.548], [5.945, 10.535, 25.166], [0.698, 6.396, 25.438], [0.373, 6.843, 16.859], [7.674, 6.578, 23.329], [4.193, 10.206, 26.981], [0.719, 6.654, 23.236], [9.452, 7.808, 24.956], [2.447, 3.814, 26.557], [5.946, 3.817, 26.552], [7.694, 2.52, 26.928], [2.275, 2.779, 22.882], [9.445, 3.814, 26.554], [9.448, 10.535, 25.16], [5.592, 5.639, 17.224], [4.192, 10.587, 21.727], [2.828, 2.488, 19.634], [4.198, 2.518, 26.932], [5.759, 4.767, 21.626], [5.948, 7.969, 22.881], [0.697, 1.149, 25.454], [9.38, 2.696, 22.816], [0.592, 3.942, 23.16], [0.696, 7.76, 26.914], [9.493, 7.972, 22.857], [0.697, 4.958, 26.972], [7.64, 0.267, 21.625], [7.793, 9.159, 22.834], [4.425, 3.022, 20.806], [5.946, 5.282, 25.15], [7.699, 7.766, 26.91], [5.942, 2.561, 24.972], [2.448, 5.278, 25.158], [2.559, 7.842, 22.852], [7.697, 6.399, 25.436], [1.761, 3.615, 20.953], [4.198, 4.963, 26.972], [3.789, 4.147, 22.867], [2.446, 9.057, 26.546], [2.943, 6.514, 17.688], [7.759, 5.366, 21.56], [0.692, 2.515, 26.929], [3.424, 4.531, 19.326], [1.492, 8.64, 18.675], [2.507, 6.09, 21.597], [5.948, 7.811, 24.958], [2.538, 9.26, 21.389], [0.697, 1.359, 23.265], [5.758, 9.282, 21.001], [9.374, 4.069, 21.239], [6.005, 10.429, 17.324], [4.2, 7.765, 26.91], [4.313, 6.779, 23.284], [5.611, 3.007, 22.795], [2.446, 10.533, 25.163], [9.433, 6.59, 21.404], [4.327, 9.261, 23.178], [4.197, 6.397, 25.437], [0.814, 10.513, 21.653], [6.773, 7.223, 21.118], [0.645, 9.164, 23.098], [9.528, 9.332, 18.432], [6.775, 6.391, 18.119], [5.939, 1.274, 21.764], [0.342, 10.554, 17.943], [1.212, 0.76, 19.313], [4.05, 1.514, 23.327], [1.267, 10.232, 16.601], [7.183, 1.137, 19.506], [8.018, 6.806, 17.086], [7.556, 3.766, 22.903], [1.858, 5.863, 12.167], [9.852, 1.297, 17.443], [9.175, 9.102, 19.751], [3.957, 5.017, 20.939], [2.78, 2.61, 15.847], [4.585, 6.446, 20.331], [4.273, 0.787, 19.436], [0.806, 5.947, 19.489], [2.497, 2.545, 17.66], [2.476, 1.275, 21.381], [3.403, 4.097, 15.382], [1.407, 6.979, 18.172], [1.308, 2.353, 15.071], [6.155, 7.9, 18.902], [9.479, 1.139, 21.353], [10.034, 9.084, 20.796], [7.401, 5.334, 19.368], [3.869, 1.386, 15.445], [5.79, 1.111, 18.48], [6.6, 8.334, 20.25]]}, "run_times": ["melt and quench of 2 cells with the learned potential PET-MAD, 64 runs (176 atoms): 3,810 to 7,221 s each on 4 vCPUs (AMD EPYC).", "r²SCAN relaxation, 127 runs (176 atoms): 197 to 989 s each on 16 vCPUs (AMD EPYC, Intel Xeon).", "HSE06 single point, 3 runs (176 atoms): 1,290 to 1,454 s each on 16 vCPUs (AMD EPYC, Intel Xeon)."]}